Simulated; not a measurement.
{"formula": "Rh4Pt4In", "space_group": "I4/mmm", "property": "electric field gradients and quadrupole couplings", "method": {"name": "r²SCAN", "program": "dft", "known_error": "These runs use the DFT code's usual PAW data, as the ground state did."}, "notes": ["The gradients are for atoms at rest. Vzz is the tensor's principal value of largest size. A coupling is the size of eQVzz/h, for the isotope's tabulated quadrupole moment Q (Stone, IAEA, INDC(NDS)-0833, 2021).", "Spin–orbit coupling is left out, which can move the gradients at and beside Pt and In. In our tests it moved some heavy elements' by next to nothing, and Bi's in Bi₂Se₃ by over half.", "We haven't compared a gradient at Pt with measurement, so the known error doesn't cover it.", "The gradients are those of the magnetic state, whose order, uneven filling of the orbitals or slight distortion can give a site a gradient or an asymmetry that the structure's symmetry forbids. Where it makes a site's atoms differ, the largest is given. An NQR line leaves out the hyperfine field of that order, which would split it."], "caution": "Some of these results are doubtful; see the notes after them.", "structure": {"cell": {"a": 8.334, "c": 3.889}, "sites": [["Rh", "8h", 0.3322, 0.3322, 0], ["Pt", "8i", 0.3305, 0, 0], ["In", "2a", 0, 0, 0]], "relaxed_in": "r²SCAN", "starting_structure": "a calculated one from the Alexandria database"}, "values": {"sites": {"Rh": {"Vzz_1e21_V_per_m2": -0.43, "asymmetry": 0.69}, "Pt": {"Vzz_1e21_V_per_m2": 3.51, "asymmetry": 0.78, "Vzz_axis": "at right angles to c (towards a neighbouring Rh)"}, "In": {"Vzz_1e21_V_per_m2": 0.38, "asymmetry": 0.0, "isotope": "115In", "quadrupole_coupling_size_MHz": 7.17, "highest_NQR_line_MHz": 1.2}}}, "ground_state": {"method": "r²SCAN", "program": "dft", "energy_above_hull_meV_per_atom": 69, "magnetic_order": "ferromagnetic", "kind_of_order_is_decided_in_this_method": false}, "notes_on_the_results": {"notes": ["By Löwdin's projections in the DFT code, Pt's d orbitals hold 8.92 electrons, and dxy + dx²−y² − (dxz + dyz)/2 − dz² is +0.06, with z along the axis of Vzz. These counts move charge from anions to cations, so they compare only between sites with like neighbours, and to about 0.03 electron. A positive imbalance makes Vzz more positive, but uneven p orbitals, which aren't counted, often outweigh it.", "The gradient at Pt is what is left of large parts that cancel.", "At Rh and In, a coarser mesh of k-points may change the gradient by up to a quarter, or by 0.04 × 10²¹ V/m² where it is small.", "The remaining notes are on the crystal's structure and ground state.", "The magnetic order is undecided, since the lowest states are too close to rank with confidence. DFT often gives a metal weak moments that the real one lacks, so this one's may not be real."]}, "run_times": {"this_property": ["r²SCAN single point with electric field gradients (9 atoms, 3,000 k-points, spin-polarised): 2.7 min on 16 vCPUs (Intel Xeon).", "r²SCAN single point with electric field gradients on a coarser k-mesh as a check (9 atoms, 1,440 k-points, spin-polarised): 2.3 min on 4 vCPUs (Intel Xeon).", "r²SCAN single point (9 atoms, 648 k-points, spin-polarised): 2.9 min on 4 vCPUs (Intel Xeon).", "Together these used 64 vCPU-minutes."]}}